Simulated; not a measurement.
{"formula": "IrTe6Cl3", "space_group": "R-3c", "property": "spin–orbit splittings at the band edges", "method": {"name": "r²SCAN with spin–orbit coupling", "program": "dft", "known_error": "In our tests on 11 semiconductors with no atom heavier than tellurium, r²SCAN's split-off energies were typically 5% under the measured ones (in Carrier and Wei, arXiv:cond-mat/0403409), while its gaps are usually too narrow, and its spin splittings have had only one test against measurement (Sakano et al., arXiv:1205.3005)."}, "notes": ["The bands, and so the gap, were made self-consistent with spin–orbit coupling, with no atom moved.", "The crystal has an inversion, which with time reversal keeps every level twofold, so no band's spins are split.", "Coordinates of k are in the reciprocal axes of the conventional cell.", "The remaining notes are on the crystal's structure and ground state.", "In our tests on compounds of Rh, Ir, Pd, Pt or Au with oxygen or a halogen, the gap in r²SCAN+rVV10 was typically 30 to 50% narrower than HSE06's, which may itself be too wide.", "With spin–orbit coupling a gap in r²SCAN+rVV10 is usually too narrow, so it needn't be nearer the real one than the gap without."], "caution": "Some of these results are doubtful; see the notes after them.", "values": {"r²SCAN_gap_without_the_coupling_eV": 1.29, "r²SCAN_gap_with_the_coupling_eV": 0.95, "valence_top_at": "Γ", "conduction_bottom_at": "zone-boundary point k = (0.5, 0.5, 0)", "valence_spin_splitting_meV": 0, "valence_spin_splitting_coefficient_α_eV_Å": 0, "conduction_spin_splitting_meV": 0, "conduction_spin_splitting_coefficient_α_eV_Å": 0}, "structure": {"cell": {"a": 14.407, "c": 9.726}, "sites": [["Ir", "6a", 0, 0, 0.25], ["Te", "36f", 0.0785, 0.1762, 0.0949], ["Cl", "18e", 0.7312, 0, 0.25]], "relaxed_in": "r²SCAN+rVV10", "starting_structure": "a calculated one from the Materials Project"}, "ground_state": {"method": "r²SCAN+rVV10", "program": "dft", "energy_above_hull_meV_per_atom": 0, "magnetic_order": "none"}, "notes_on_the_results": {"notes": ["Without the coupling, the valence edge at Γ has three levels within 341 meV. With it, the second pair of levels there lies 189 meV lower than the first, and the third 1.03 eV lower. The closest fit to one threefold level has a split-off energy of 887 meV. That doesn't count as a value, since levels so far apart may be unrelated, and fit by chance.", "Without the coupling, the conduction edge isn't a threefold level that lies clear of the other bands, so it gets no split-off energy.", "The remaining notes are on the crystal's structure and ground state.", "The ground state's band edges weren't searched for again with spin–orbit coupling, so its gap with that may be too wide."]}, "run_times": {"this_property": ["r²SCAN single point, 2 runs (20 atoms): 14 s (3×3×3 k-mesh) and 18 s (80 k-points) on 4 vCPUs (AMD EPYC).", "r²SCAN single point with band energies, 2 runs (20 atoms, 3×3×3 k-mesh): 11 s (bands at 20 k-points) and 16 s (bands at 37 k-points) on 16 vCPUs (AMD EPYC).", "r²SCAN+SOC single point with band energies (20 atoms, 3×3×3 k-mesh, with a search for the band edges over many further k-points): 31 s on 16 vCPUs (AMD EPYC).", "Together these used 18 vCPU-minutes."]}}